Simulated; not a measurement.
{"series": "Knocking atoms off bare Al(110), then modified (added Br: 2 in the cell, or 2.2 per nm²), along the normal", "what_changes": "the kicked atoms", "about": "These values are gathered from the members' own records, and the series may have further members that aren't given here. A pair of members is compared in the methods that have both. The methods disagree on it if two put it in opposite orders, each by more than any stated margin, and it's otherwise too close to tell if one is within that margin. Signs are counted likewise. A percentage is null where the mean size is within the margin. Agreement between methods doesn't show that they're right.", "quantities": [{"quantity": "the least kick that takes it off, in eV", "methods_and_checks": ["Molecular dynamics in r²SCAN in VASP, on few k-points, with each threshold found to within 3%. Where surfaces are compared, each has one site, chosen for its few bonds to the host, and beside a foreign atom if any is. It needn't be the easiest site. A group's atoms all get the same velocity, and the threshold for a recoil of just one of them could be quite different. A sample was searched again in other functionals. Three thresholds in r²SCAN were checked against electron-beam damage. A threshold's largest part is the energy to free an atom, which was checked by 24 elements' cohesive energies, without zero-point or spin–orbit terms. In r²SCAN those are a mean of 0.36 eV (6%) off, and the differences between elements 0.51 eV (25%), of which 94% have the right sign. The three thresholds meet the marks that were set beforehand, but those differences miss theirs, of 20%, so a comparison between elemental solids is rough."], "members": [{"member": "AlBr from atom 59, with 7 bonds to Al", "r²SCAN": 2.72}, {"member": "Br from atom 64, with 1 bond to Al", "note": "BrAl leaves.", "r²SCAN": 3.3}]}, {"quantity": "the frozen removal energy, in eV", "methods_and_checks": ["In VASP, on few k-points. The energy to take the kicked atoms far away with every atom frozen, theirs and the slab's, as single points on the r²SCAN structure. The slab and the free atoms are each neutral, and each the lowest that a few starting spins led to. The other methods start from r²SCAN's electronic states, and only rVV10 has long-range dispersion. Nothing relaxes, so it's more than a desorption energy. It can't be measured."], "members": [{"member": "AlBr from atom 59, with 7 bonds to Al", "r²SCAN": 2.44, "r²SCAN+rVV10": 2.7, "PBEsol": 2.52, "RPBE": 1.8}, {"member": "Br from atom 64, with 1 bond to Al", "r²SCAN": 3.33, "r²SCAN+rVV10": 3.44, "PBEsol": 3.41, "RPBE": 2.95}], "agreement": {"margin": 0.1, "all methods": {"on_each_member's_sign": {"agree": 2, "disagree": 0}, "on_each_pair's_order": {"agree": 1, "disagree": 0}}, "r²SCAN+rVV10 against r²SCAN": {"on_each_member's_sign": {"agree": 2, "disagree": 0}, "on_each_pair's_order": {"agree": 1, "disagree": 0}, "mean_difference": 0.185, "mean_absolute_difference_as_percent_of_the_mean_size": 6.4, "mean_absolute_difference_in_changes_between_members_as_percent_of_their_mean_size": 16.9}, "PBEsol against r²SCAN": {"on_each_member's_sign": {"agree": 2, "disagree": 0}, "on_each_pair's_order": {"agree": 1, "disagree": 0}, "mean_difference": 0.08, "mean_absolute_difference_as_percent_of_the_mean_size": 2.8, "mean_absolute_difference_in_changes_between_members_as_percent_of_their_mean_size": 0.0}, "RPBE against r²SCAN": {"on_each_member's_sign": {"agree": 2, "disagree": 0}, "on_each_pair's_order": {"agree": 1, "disagree": 0}, "mean_difference": -0.51, "mean_absolute_difference_as_percent_of_the_mean_size": 17.7, "mean_absolute_difference_in_changes_between_members_as_percent_of_their_mean_size": 29.2}}}]}